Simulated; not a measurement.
{"formula": "Cs3PdF6", "space_group": "P4/mnc", "property": "relaxed structure and formation energy", "method": {"name": "r²SCAN", "program": "dft", "known_error": "On oxides and halides in our tests, it missed measured formation enthalpies by 0.07 eV per atom and volumes by 1% on average. Its competing phases and elements may have used any of our builds. Put on one zero, their energies agreed within 0.13 meV per atom in nine of ten, but about one magnetic run in fifty ended in another state."}, "notes": ["A learned potential took the relaxation's first steps, and DFT finished it. No distortion of lower symmetry was looked for, except any that an order of spins or orbitals brings, so the crystal may be unstable against one.", "The hull is built from a list of measured and predicted phases of these elements, in the same method. Most of those were relaxed by a learned potential and then loosely by DFT, which in a few left the potential's cell as it was.", "In our tests the cohesive energies of 22 transition metals missed by 0.4 eV per atom on average, and a compound carries its elements' errors in proportion.", "A label such as Cs1 counts that element's sites, in the structure's order.", "The formation energy is relative to bcc Cs, fcc Pd (ferromagnetic in r²SCAN, unlike the real metal; the moments lower that metal by about 10 meV per Pd atom) and F₂ molecules.", "Its gap is called direct or indirect in the zone of the magnetic cell, which is twice as large as the crystal's primitive cell and folds its bands.", "r²SCAN can choose the wrong magnetic order, or give one to a crystal that really has none."], "caution": "Some of these results are doubtful; see the notes after them.", "structure": {"cell": {"a": 6.526, "c": 10.14}, "sites": [["Cs", "2a", 0, 0, 0], ["Cs", "4d", 0, 0.5, 0.25], ["Pd", "2b", 0, 0, 0.5], ["F", "4e", 0, 0, 0.2821], ["F", "8h", 0.2265, 0.3744, 0]], "relaxed_in": "r²SCAN", "before_relaxation": {"source": "a calculated one from the Alexandria database", "space_group": "P4/mnc", "cell": {"a": 6.646, "c": 10.256}, "sites": [["Cs", "2a", 0, 0, 0], ["Cs", "4d", 0, 0.5, 0.25], ["Pd", "2b", 0, 0, 0.5], ["F", "4e", 0, 0, 0.2801], ["F", "8h", 0.2283, 0.3705, 0]]}}, "values": {"formation_energy_eV_per_atom": -2.452, "energy_above_hull_meV_per_atom": 21, "cohesive_energy_eV_per_atom": 3.59, "band_gap_eV": 1.17, "gap_is_direct": false, "least_direct_gap_eV": 1.21, "density_g_per_cm3": 4.76, "volume_Å3_per_atom": 21.59, "magnetic_order": "antiferromagnetic", "kind_of_order_is_decided_in_this_method": true, "net_moment_μB_per_formula_unit": 0.0, "dimensions_of_bonding": 3, "is_polar": false, "nearest_neighbours_Å": {"Pd–F": 1.96, "Cs–F": 2.86}, "neighbours": {"Cs1": "6 F at 2.86 Å [CsF₆ octahedron]", "Cs2": "8 F (4 at 3.05 and 4 at 3.28 Å)", "Pd": "6 F (4 at 1.96 and 2 at 2.21 Å)", "F1": "1 Pd at 2.21 Å and 5 Cs (1 at 2.86 and 4 at 3.28 Å)", "F2": "1 Pd at 1.96 Å and 3 Cs (1 at 2.86 and 2 at 3.05 Å)"}, "lowest_mixture_of_other_formulas": [{"formula": "Cs2PdF5", "space_group": "P4/mmm", "share_of_atoms": 0.8, "formation_energy_eV_per_atom": -2.377, "structure_is_from": "Alexandria"}, {"formula": "CsF", "space_group": "Fm-3m", "share_of_atoms": 0.2, "formation_energy_eV_per_atom": -2.856, "structure_is_from": "the Materials Project"}], "energy_above_that_mixture_meV_per_atom": 21}, "notes_on_the_results": {"notes": ["Learned potentials relaxed some other structures of this formula and put them higher, and DFT didn't calculate them, so one may still be lower. The nearest is in space group Fm-3m, and is estimated to lie about 30 meV per atom higher.", "The relaxed crystal is itself among the listed phases, one from Alexandria.", "Without a U, the gap in r²SCAN of a compound with moments on an open d shell can be several times too narrow."]}, "run_times": {"relaxation_and_ground_state": ["The learned potential PET-MAD, first guess at the structure, which DFT may not use (20 atoms): 19 s on 4 vCPUs (AMD EPYC).", "r²SCAN single point, 8 runs: from 8 s (20 atoms, 18 k-points, light settings) to 41 s (40 atoms, 8 k-points, spin-polarised, light settings) on 4 vCPUs (Intel Xeon), summing to 2.8 min.", "r²SCAN single point, 4 runs (spin-polarised): from 7 s (20 atoms, 100 k-points) to 54 s (40 atoms, 50 k-points) on 16 vCPUs, summing to 88 s.", "r²SCAN relaxation (20 atoms, 36 k-points, spin-polarised, 7 steps): 8 s on 16 vCPUs (AMD EPYC).", "r²SCAN single point (40 atoms, 50 k-points, spin-polarised): 3.9 min on 16 vCPUs (Intel Xeon).", "r²SCAN single point with band energies, 2 runs (40 atoms, 50 k-points, spin-polarised): 38 s (bands at 28 k-points) and 71 s (bands at 21 k-points) on 16 vCPUs.", "Together these used 2.2 vCPU-hours."]}}